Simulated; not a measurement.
{"formula": "BiMgO3", "space_group": "Pnma", "property": "plasma frequency and Fermi velocity", "method": {"name": "r²SCAN", "program": "The DFT code and BoltzTraP2 26.3.1", "known_error": "In our tests on 28 metals, its plasma frequencies missed the measured ones by 13% in the median and were mostly too high, most of all in the magnets Fe and FeSn, at 1.7 and 2.6 times the measured."}, "notes": ["BoltzTraP2 interpolated the bands from 14520 irreducible k-points. The sums over the Fermi surface are at 300 K, without spin–orbit coupling. The plasma frequency is Drude's, unscreened. All electrons are taken to have one mean free path λ, which isn't calculated. Correlations that make electrons heavier are left out."], "caution": "Some of these results are doubtful; see the notes after them.", "structure": {"cell": {"a": 5.641, "b": 7.894, "c": 5.34}, "sites": [["Bi", "4c", 0.0555, 0.25, 0.4777], ["Mg", "4a", 0, 0, 0], ["O", "4c", 0.4328, 0.25, 0.6412], ["O", "8d", 0.1881, 0.5689, 0.6846]], "relaxed_in": "r²SCAN", "starting_structure": "a calculated one from the Open Quantum Materials Database"}, "values": {"plasma_frequency_eV": 1.49, "rms_fermi_velocity_1e5_m_per_s": 2.19, "resistivity_times_mean_free_path_1e-16_ohm_m2": 52.0, "lowest_plasma_frequency_eV": 0.73, "highest_plasma_frequency_eV": 2.15, "resistivity_times_mean_free_path_along_best_axis_1e-16_ohm_m2": 26.3, "resistivity_times_mean_free_path_along_worst_axis_1e-16_ohm_m2": 155}, "ground_state": {"method": "r²SCAN", "program": "dft", "energy_above_hull_meV_per_atom": 86, "magnetic_order": "none"}, "notes_on_the_results": {"notes": ["The plasma frequency is 2.15 eV along a, 1.24 along b and 0.73 along c, with a root mean square of 1.49. On their own k-mesh, these sums have 0.21 states per eV and atom at the Fermi level.", "The resistivity times λ is 26.3 × 10⁻¹⁶ Ω m² along a, 76.2 along b and 155 along c, with a harmonic mean of 52.0.", "In this method it has few carriers, whose number rests on a slight overlap of the bands, so these figures are only rough.", "The remaining notes are on the crystal's structure and ground state.", "By the formula's charges, its Bi has a partly filled s shell, so in the real crystal those ions may split into two valences and open a gap. In our tests BaBiO₃, SrBiO₃ and BiO₂ were metals with one Bi site, but had gaps in lower forms with two."]}, "run_times": {"this_property": ["r²SCAN single point with band energies, 32 runs (20 atoms, 200 k-points): from 10 s (bands at 69 k-points) to 2.1 min (bands at 884 k-points) on 16 vCPUs (AMD EPYC), summing to 22 min.", "BoltzTraP2, band interpolation and Boltzmann transport, 5 runs (20 atoms, 4 bands): from 2 s (69 irreducible k-points) to 49 s (2,652 irreducible k-points) on 4 vCPUs (AMD EPYC), summing to 61 s.", "BoltzTraP2, band interpolation and Boltzmann transport, 2 runs (20 atoms, 4 bands): 2.4 min (6,936 irreducible k-points) and 14 min (14,520 irreducible k-points) on 32 vCPUs (Intel Xeon).", "Together these used 15 vCPU-hours."]}}